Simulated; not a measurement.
{"formula": "Rb4IrO5", "space_group": "I4", "property": "Bader charges", "method": {"name": "r²SCAN, with Bader's analysis of the density", "program": "our DFT code", "known_error": "In our tests on over 100 crystals, our DFT code's and VASP's mean charges of an element differed by 0.01 e in the median, and by about 0.3 e at most, in perchlorates, where our DFT code's match a calculation with all the electrons."}, "notes": ["Sites are numbered by element in the order of the structure's list, and are given only where an element's atoms differ by 0.05 e or more.", "A Bader charge is not an oxidation state: in a salt it's usually smaller, and in an alloy it also counts how the atoms share the space.", "Our own script averages the atoms' charges, and gives any maximum of the density on a bond between two like atoms of a non-metal or metalloid to those atoms.", "The values leave out spin–orbit coupling.", "The remaining notes are on the crystal's structure and ground state.", "With spin–orbit coupling a gap in r²SCAN is usually too narrow, so it needn't be nearer the real one than the gap without.", "The magnetic orders were compared without spin–orbit coupling, which is strong on Ir, and can change which is lowest.", "r²SCAN can choose the wrong magnetic order, or give one to a crystal that really has none."], "caution": "The crystal's structure or ground state is in some doubt; see the notes after the results.", "structure": {"cell": {"a": 8.4, "c": 5.642}, "sites": [["Rb", "8c", 0.0986, 0.2991, 0], ["Ir", "2a", 0, 0, 0.457], ["O", "2a", 0, 0, 0.1297], ["O", "8c", 0.0717, 0.2147, 0.5066]], "relaxed_in": "r²SCAN", "starting_structure": "a calculated one from the Alexandria database"}, "values": {"mean_charges_e": {"Rb": 0.84, "Ir": 2.06, "O": -1.08}, "charges_of_unlike_sites_e": {"O1": -0.97, "O2": -1.11}, "mean_basin_volumes_Å3": {"Rb": 25.8, "Ir": 14.0, "O": 16.4}}, "ground_state": {"method": "r²SCAN", "program": "our DFT code", "energy_above_hull_meV_per_atom": 26, "magnetic_order": "antiferromagnetic"}, "notes_on_the_results": {"notes": ["The remaining notes are on the crystal's structure and ground state.", "Without a U, the gap in r²SCAN of a compound with moments on an open d shell can be several times too narrow."]}, "run_times": {"this_property": ["Our DFT code, r²SCAN single point with Bader charges (20 atoms, 128 k-points, spin-polarised): 65 s on 16 vCPUs (Intel Xeon)."]}}